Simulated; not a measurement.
{"formula": "Y3Fe5O12", "space_group": "Ia-3d", "property": "sound speeds, the Debye temperature, and rough estimates of the thermal conductivity", "method": {"name": "Christoffel's equation for sound, starting from the crystal as relaxed in PBEsol", "program": "dft", "run_in": "PBEsol", "by_quantity": ["Debye temperature, longitudinal speed of sound, transverse speed of sound: PBEsol, from the elastic constants"], "in_general": "The elastic constants, from strained cells in the ground state's own method, give the speeds and the Debye temperature. Cahill's model gives the conductivity of a glass, and Slack's formula a rough one for the crystal, with no scattering calculated and the anharmonicity guessed from Poisson's ratio. In our test on 51 measured crystals, with r²SCAN's elastic constants, Slack's was typically off by a factor of 2.6, either way. The ground state's own program gives the stresses. Our own scripts fit the elastic constants to them, and apply the published formulas."}, "structure": {"cell": {"a": 12.242}, "sites": [["Y", "24c", 0.125, 0, 0.25], ["Fe", "16a", 0, 0, 0], ["Fe", "24d", 0.375, 0, 0.25], ["O", "96h", 0.0275, 0.0569, 0.65]], "relaxed_in": "PBEsol", "starting_structure": "a measured one from the Crystallography Open Database"}, "values": {"longitudinal_sound_speed_of_a_polycrystal_in_km/s": 6.86, "shear_sound_speed_of_a_polycrystal_in_km/s": 3.58, "Debye_mean_of_the_sound_speeds_in_km/s": 4.01, "highest_sound_speed_in_any_direction_in_km/s": 6.87, "lowest_sound_speed_in_any_direction_in_km/s": 3.57, "acoustic_impedance_of_a_polycrystal_in_MRayl": 36.6, "Debye_temperature_from_the_elastic_constants_in_K": 529, "least_lattice_thermal_conductivity_at_300_K_by_Cahill's_model_in_W/(m_K)": 1.24, "lattice_thermal_conductivity_at_300_K_by_Slack's_formula_in_W/(m_K)": 2.0}, "notes_on_the_results": {"notes": ["Sound, from the elastic constants by the DFT code's PBEsol: in a polycrystal 6.86 km/s lengthwise and 3.58 in shear, from a bulk modulus of 160 GPa, a shear modulus of 68.6 GPa and a density of 5.34 g/cm³. Its acoustic impedance is 36.6 MRayl.", "The three waves' speeds in km/s are 6.87, 3.57 and 3.57 along a. Over all directions they range from 3.57 to 6.87.", "Debye temperature: 529 K, from a mean speed of 4.01 km/s, which is over the single crystal's directions and weights the slowest waves most.", "Cahill's model gives 1.24 W/(m K) at 300 K for the conductivity that its lattice would have as a glass, which is roughly the least that it could have.", "Slack's formula gives 2 W/(m K) at 300 K, for 80 atoms in the primitive cell and a Grüneisen parameter of 1.85, which is only guessed from Poisson's ratio, 0.31. No scattering of phonons was calculated."]}, "run_times": {"this_calculation": ["PBEsol relaxation in a fixed cell for the elastic constants, 2 runs (80 atoms, 7×7×7 k-mesh, spin-polarised, 6 steps): 22 to 25 min each on 32 vCPUs (AMD EPYC).", "PBEsol relaxation in a fixed cell for the elastic constants (80 atoms, 7×7×7 k-mesh, spin-polarised, 1 step): 3.7 min on 16 vCPUs (AMD EPYC).", "Together these used 26 vCPU-hours."]}}